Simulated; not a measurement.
{"formula": "Tl3RhF7", "space_group": "P1", "property": "altermagnetism and spin splitting", "method": {"name": "r²SCAN+rVV10", "program": "dft", "known_error": "Its classing of a given order agreed with a second analysis for all 137 antiferromagnets in our tests, so it is as sure as the calculated order and structure."}, "notes": ["These values belong to the calculated collinear order, which may well not be the real one, and another order would have others.", "In the calculated order, spins are opposed in all of the Rh–Rh pairs at 5.28 Å and in none at 6.33 Å. The real crystal's pattern can be another.", "The values leave out spin–orbit coupling.", "The remaining notes are on the crystal's structure and ground state.", "Without a U, the gap in r²SCAN+rVV10 of a compound with moments on an open d shell can be several times too narrow.", "The magnetic orders were compared without spin–orbit coupling, which is strong on Rh, and can change which is lowest.", "r²SCAN+rVV10 can choose the wrong magnetic order, or give one to a crystal that really has none."], "caution": "The crystal's structure or ground state is in some doubt; see the notes after the results.", "structure": {"cell": {"a": 5.276, "b": 6.33, "c": 6.358, "alpha": 106.94, "beta": 110.2, "gamma": 92.04}, "sites": [["Tl", "1a", 0, 0, 0], ["Tl", "1a", 0.2925, 0.7616, 0.4608], ["Tl", "1a", 0.5857, 0.5566, 0.0455], ["Rh", "1a", 0.7957, 0.2845, 0.5563], ["F", "1a", 0.0396, 0.3743, 0.4267], ["F", "1a", 0.0842, 0.3443, 0.8609], ["F", "1a", 0.3388, 0.8127, 0.8509], ["F", "1a", 0.5045, 0.2297, 0.261], ["F", "1a", 0.5533, 0.1902, 0.6886], ["F", "1a", 0.7238, 0.5918, 0.661], ["F", "1a", 0.8613, 0.9747, 0.4621]], "relaxed_in": "r²SCAN+rVV10", "starting_structure": "a calculated one from the Alexandria database"}, "values": {"is_altermagnet": false, "largest_spin_moment_within_a_sphere_μB": 0.5}, "ground_state": {"method": "r²SCAN+rVV10", "program": "dft", "energy_above_hull_meV_per_atom": 56, "magnetic_order": "antiferromagnetic", "kind_of_order_is_decided_in_this_method": false}, "notes_on_the_results": {"notes": ["It isn't an altermagnet, since a translation takes one spin's atoms to the other's, which makes the two spins' bands the same at every k-point. None of the orders that were searched is one.", "The remaining notes are on the crystal's structure and ground state.", "The crystal's relaxation began in space group Cm with 11 atoms in the primitive cell, and didn't keep that symmetry.", "The magnetic order is undecided, since the lowest states are too close to rank with confidence."]}}